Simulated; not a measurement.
{"formula": "Pt3Al", "space_group": "I4/mcm", "property": "pair of antisites", "of": {"defect": "Al and Pt on each other's sites", "charge": 0}, "method": {"name": "r²SCAN supercell, relaxed in a fixed cell", "program": "dft", "known_error": "It wasn't checked against measurement; in seven tests a larger cell changed it by up to 0.34 eV, and may change it by more where the two atoms aren't neighbours or leave their sites."}, "notes": ["Two nearby atoms of unlike elements, from among Al and Pt, were exchanged in a supercell of 48 atoms that repeats every 9.5 Å, and all atoms were relaxed in the fixed cell.", "An element's sites are numbered in the order in which the structure lists them.", "The values leave out spin–orbit coupling."], "values": {"energy_to_exchange_two_nearby_atoms_eV": 1.55}, "structure": {"cell": {"a": 5.469, "c": 7.894}, "sites": [["Pt", "4a", 0, 0, 0.25], ["Pt", "8h", 0.209, 0.709, 0], ["Al", "4b", 0, 0.5, 0.25]], "relaxed_in": "r²SCAN", "starting_structure": "a calculated one from the Materials Project"}, "ground_state": {"method": "r²SCAN", "program": "dft", "energy_above_hull_meV_per_atom": 0, "magnetic_order": "none"}, "notes_on_the_results": {"notes": ["The cheapest pair is Al–Pt2 (2.55 Å), whose exchange takes 1.55 eV.", "The mean distance to the atoms that were nearest to each site goes from 2.64 to 2.71 Å with Pt on Al's site and from 2.73 to 2.68 Å with Al on Pt2's site.", "A learned potential (PET-OMat) gave DFT its first guesses, and found no other low minimum by pushing the atoms around this pair, leaving aside any in which it goes back. Also relaxed: Al–Pt1 (2.73 Å), 0.17 eV higher."]}, "run_times": {"this_property": ["The learned potential PET-OMat, relaxations of a supercell with an antisite pair (48 atoms, 2 defect positions): 20 s on 16 vCPUs (Intel Xeon).", "r²SCAN relaxation in a fixed cell, 3 runs (48 atoms, 3×3×3 k-mesh): from 3.4 min (4 steps) to 8.9 min (7 steps) on 16 vCPUs, summing to 20 min.", "r²SCAN single point, 5 runs (48 atoms): from 3.7 min (3×3×3 k-mesh, spin-polarised) to 8.2 min (216 k-points) on 16 vCPUs, summing to 29 min.", "r²SCAN single point, 2 runs (8 atoms): 7 s (162 k-points) and 28 s (1,296 k-points) on 4 vCPUs (AMD EPYC).", "Together these used 13 vCPU-hours.", "Its runs, timed or not, include those on the perfect crystal."]}}